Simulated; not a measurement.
{"material": "amorphous SiO₂/largely crystalline HfO₂ with an oxide layer of 75% U and 25% Be", "family": "dipole layers between amorphous silica and largely crystalline hafnia", "design": {"dopant": "Be", "codopant": "U", "share": 75}, "added_cations_1e14_per_cm2": {"Be": 1.81, "U": 5.44}, "method": "Learned potentials made this structure. NEP89 quenched the two films, and PET-MAD relaxed them, and then, with every mass set to 25 u, melted the middle of the stack at 5000 K, held it at 3200 K for 4.5 ps, cooled it to 1400 K in 9 ps and then to 100 K, and relaxed it. r²SCAN at 500 eV (PAW, Γ point, dipole correction) then relaxed it for up to 12 steps, towards 0.12 eV/Å. Atoms tagged 0 stayed where the potentials put them, and those tagged 2 moved as one body. The undoped stacks' and crystalline oxides' values were calculated beforehand in the DFT code, with the same PAW files. A threshold shift is the vacuum step of a blank, which is the same stack with a layer of HfO₂, less this stack's.", "check_against_measurements": "This method missed its check: for six elements, differences between mean shifts were 0.32 V off, where 0.25 was allowed and predicting no change gives 0.44. That supports a large change's direction, and not its size. The other quantities are unchecked. No measured shift was compared for Be. No measured shift was compared for U.", "limits": "There is no silicon channel, gate metal or fixed charge, and the layer was put at the interface by hand. The potentials have no explicit long-range electrostatics. PET-MAD's energies favour large dipoles more than r²SCAN's do, so it probably exaggerates differences between layers. The slab's free faces can set its gap. The melt's height is fixed by an assumed volume for each oxide, which the added thickness mostly repeats.", "note": "This is one small glass. Its step scatters from glass to glass by 0.6 to 1.2 V, depending on the layer, so only the mean of many is a prediction. A state's shares are as the DFT code divides it among the atoms, and another division would give other shares.", "zero_of_the_shifts": "The blank only adds HfO₂ to HfO₂, which should shift nothing, yet its vacuum step lies 0.26 ± 0.05 V from that of the stack with no layer, for an unknown cause. So the zero of these shifts is unsure by about that much, and those from the blank were mostly more negative than the measured ones. This layer's mean shift is negative from the blank and positive from the stack with no layer, so the calculation doesn't show which way it moves a threshold.", "threshold_shift_of_all_cells_V": {"mean": -0.044, "standard_error": 0.062, "cells": 123, "mean_from_the_stack_with_no_layer": 0.228}, "r2SCAN": {"vacuum_step_hafnia_less_silica_eV": -1.614, "slab_gap_eV": 1.452, "highest_filled_state_shares": {"O": 0.91, "Si": 0.0, "Hf": 0.06, "Be": 0.0, "U": 0.03}, "lowest_empty_state_shares": {"O": 0.12, "Si": 0.0, "Hf": 0.01, "Be": 0.0, "U": 0.87}, "threshold_shift_V": 0.648, "largest_force_left_eV_per_angstrom": 0.097, "dopants": {"Be": {"effective_coordination_number": 3.26, "oxygen_bond_angstrom": 1.607, "share_of_its_oxygens_on_Si": 0.43, "share_of_its_oxygens_on_Hf": 0.29}, "U": {"effective_coordination_number": 4.64, "oxygen_bond_angstrom": 2.038, "share_of_its_oxygens_on_Si": 0.23, "share_of_its_oxygens_on_Hf": 0.57}}, "Si_O_Si_bridges": 43, "oxygens_on_one_Si": 10, "O_O_bonds": 0}, "HSE06_on_that_structure": {"vacuum_step_hafnia_less_silica_eV": -1.726, "slab_gap_eV": 2.735}, "structure_from_the_learned_potentials": {"cell_angstrom": [10.5, 10.5, 30.0], "elements": "O Si Si Si O O O Si O O O O O O O Si O O Si Si O O Si O O Si O O Si O Si O Si O Si O O O Si O O O O O Si Si O O O Si O O O O Si O O Si O O O O O Si O Si O Si Si Si O O O O Hf O O O Hf Hf O Hf O Hf Hf O O Hf O O O O Hf O O O O Hf Hf O O O Hf O O Hf O O O O Hf O Hf Hf O O Hf Hf Hf O O O O O O O O O Hf O O Hf Hf Hf Hf O O O O Hf O O O O O O O O O O Be O O U O U O U U U O U O O O O O Be O O O O", "tags": "0001010110010101001110110111000101111000000100001001010101111010110001011212121111122222121211121222222211212221121212112122121111212212112221111111111111111111111111111111", "positions_angstrom": [[7.743, 0.365, 5.679], [9.655, 6.299, 8.298], [7.18, 1.645, 6.554], [10.453, 6.541, 10.998], [1.966, 5.513, 5.881], [2.374, 3.474, 9.725], [10.245, 7.582, 7.513], [2.055, 8.646, 10.248], [2.118, 1.33, 11.153], [6.762, 8.245, 5.484], [7.498, 1.3, 8.132], [7.895, 10.218, 12.696], [8.402, 5.485, 7.647], [4.949, 8.861, 16.804], [0.429, 5.288, 8.219], [9.228, 0.162, 13.576], [3.124, 0.401, 6.905], [3.268, 7.054, 7.643], [9.471, 2.05, 15.824], [1.493, 3.279, 14.895], [4.332, 0.169, 15.069], [9.973, 4.476, 5.928], [4.763, 7.443, 11.102], [9.027, 3.573, 16.276], [5.882, 6.712, 7.472], [8.684, 5.776, 13.182], [6.118, 8.298, 11.428], [7.098, 10.316, 10.28], [1.796, 0.036, 7.775], [5.55, 1.588, 6.355], [4.544, 6.226, 8.23], [1.195, 7.287, 10.254], [3.195, 3.532, 8.322], [9.304, 6.551, 9.832], [0.081, 3.848, 12.058], [6.338, 1.611, 14.942], [0.275, 7.204, 16.481], [1.057, 1.199, 8.67], [6.973, 10.341, 8.681], [4.412, 6.795, 5.345], [4.245, 4.676, 7.848], [9.366, 8.758, 5.493], [4.045, 2.17, 8.431], [3.636, 8.001, 14.666], [7.913, 9.271, 6.074], [8.308, 4.665, 6.25], [7.144, 5.593, 5.446], [2.264, 9.379, 8.821], [0.982, 3.418, 13.347], [2.872, 6.86, 6.066], [5.365, 10.351, 8.323], [4.823, 6.475, 9.795], [7.734, 9.245, 7.722], [1.134, 9.484, 11.246], [6.051, 6.814, 5.86], [0.063, 2.774, 10.809], [7.751, 3.126, 6.224], [6.581, 9.837, 11.756], [0.035, 0.574, 12.775], [0.933, 7.594, 20.783], [9.312, 9.491, 14.676], [1.903, 3.441, 7.31], [4.482, 6.509, 12.4], [0.908, 4.65, 6.787], [9.307, 5.872, 14.683], [1.506, 0.236, 12.184], [0.64, 10.018, 6.804], [0.274, 8.526, 6.313], [4.538, 0.976, 7.473], [1.377, 2.19, 10.006], [1.712, 7.989, 5.675], [5.403, 0.003, 12.664], [6.018, 2.543, 18.953], [2.293, 5.796, 22.834], [9.999, 2.276, 20.48], [10.266, 2.3, 22.627], [7.551, 9.28, 16.771], [2.294, 9.296, 22.836], [4.981, 2.09, 20.582], [5.093, 6.07, 20.506], [4.752, 7.606, 18.975], [7.398, 4.053, 19.381], [3.768, 5.415, 15.078], [3.76, 9.295, 24.234], [6.424, 0.552, 23.132], [7.539, 2.303, 22.835], [5.012, 5.801, 22.65], [6.424, 7.55, 23.132], [8.453, 7.081, 17.174], [5.055, 0.549, 24.607], [1.274, 9.519, 16.087], [7.87, 4.052, 24.651], [6.479, 7.616, 17.74], [5.968, 4.091, 20.974], [0.865, 4.004, 20.919], [7.537, 9.302, 22.837], [0.575, 2.141, 15.619], [3.76, 2.294, 24.234], [9.016, 2.3, 24.215], [10.309, 7.55, 24.581], [7.868, 0.553, 24.65], [10.265, 5.799, 22.627], [3.758, 5.795, 24.232], [5.011, 9.3, 22.651], [8.892, 7.392, 20.445], [2.041, 4.015, 19.088], [2.612, 7.544, 24.65], [0.919, 0.524, 20.89], [2.612, 4.045, 24.65], [5.055, 7.546, 24.607], [1.18, 0.545, 23.115], [6.287, 7.582, 21.131], [9.587, 8.88, 16.59], [1.18, 4.045, 23.112], [3.842, 0.267, 20.337], [2.611, 0.545, 24.655], [2.532, 7.278, 19.272], [9.016, 5.799, 24.214], [10.023, 5.751, 20.412], [3.333, 5.37, 19.863], [10.31, 4.047, 24.583], [6.388, 8.545, 14.423], [10.307, 0.55, 24.582], [5.055, 4.049, 24.608], [2.818, 6.899, 17.184], [5.012, 2.302, 22.651], [2.326, 9.252, 18.63], [7.084, 5.948, 13.342], [9.912, 9.038, 20.488], [3.204, 2.547, 19.819], [2.294, 2.294, 22.836], [2.196, 0.698, 19.292], [1.179, 7.546, 23.112], [9.015, 9.3, 24.215], [5.059, 9.115, 20.529], [7.538, 5.8, 22.835], [6.479, 5.791, 18.938], [0.813, 2.283, 18.904], [7.87, 7.55, 24.649], [6.424, 4.051, 23.133], [10.265, 9.3, 22.627], [5.628, 3.676, 16.263], [1.265, 4.682, 15.776], [3.616, 7.708, 20.999], [9.088, 4.301, 12.554], [3.125, 4.082, 17.388], [2.591, 10.453, 13.284], [0.958, 5.798, 18.867], [6.683, 9.288, 19.127], [3.235, 1.092, 17.398], [2.822, 5.417, 16.398], [8.776, 4.028, 20.881], [8.858, 0.413, 20.397], [5.207, 6.488, 14.333], [8.83, 1.528, 14.396], [4.412, 2.413, 16.579], [8.567, 2.372, 18.931], [3.077, 9.006, 16.315], [7.651, 0.529, 18.587], [9.814, 5.528, 16.625], [9.515, 6.913, 12.298], [6.471, 10.308, 15.03], [9.799, 9.403, 18.527], [3.024, 2.771, 15.002], [0.713, 5.183, 11.409], [3.541, 8.463, 10.858], [6.223, 0.544, 21.0], [4.048, 0.095, 13.498], [9.08, 0.861, 16.867], [6.204, 0.814, 17.265], [9.106, 5.021, 18.63], [6.014, 6.489, 16.114]]}, "structure_after_r2SCAN": {"cell_angstrom": [10.5, 10.5, 30.0], "elements": "O Si Si Si O O O Si O O O O O O O Si O O Si Si O O Si O O Si O O Si O Si O Si O Si O O O Si O O O O O Si Si O O O Si O O O O Si O O Si O O O O O Si O Si O Si Si Si O O O O Hf O O O Hf Hf O Hf O Hf Hf O O Hf O O O O Hf O O O O Hf Hf O O O Hf O O Hf O O O O Hf O Hf Hf O O Hf Hf Hf O O O O O O O O O Hf O O Hf Hf Hf Hf O O O O Hf O O O O O O O O O O Be O O U O U O U U U O U O O O O O Be O O O O", "tags": "0001010110010101001110110111000101111000000100001001010101111010110001011212121111122222121211121222222211212221121212112122121111212212112221111111111111111111111111111111", "positions_angstrom": [[7.743, 0.365, 5.679], [9.655, 6.299, 8.298], [7.18, 1.645, 6.554], [10.537, 6.48, 10.973], [1.966, 5.513, 5.881], [2.392, 3.46, 9.73], [10.245, 7.582, 7.513], [2.097, 8.614, 10.232], [2.18, 1.277, 11.1], [6.762, 8.245, 5.484], [7.498, 1.3, 8.132], [7.949, 10.082, 12.713], [8.402, 5.485, 7.647], [5.23, 8.703, 16.72], [0.429, 5.288, 8.219], [9.335, 0.025, 13.514], [3.124, 0.401, 6.905], [3.268, 7.054, 7.643], [9.689, 1.847, 15.777], [1.699, 3.1, 14.776], [4.433, -0.118, 14.995], [9.973, 4.476, 5.928], [4.803, 7.406, 11.074], [9.264, 3.35, 16.278], [5.882, 6.712, 7.472], [8.814, 5.656, 13.155], [6.179, 8.224, 11.381], [7.145, 10.287, 10.274], [1.796, 0.036, 7.775], [5.55, 1.588, 6.355], [4.544, 6.226, 8.23], [1.268, 7.237, 10.23], [3.195, 3.532, 8.322], [9.347, 6.534, 9.85], [0.194, 3.77, 12.016], [6.297, 1.471, 14.82], [0.564, 7.026, 16.304], [1.057, 1.199, 8.67], [6.973, 10.341, 8.681], [4.412, 6.795, 5.345], [4.245, 4.676, 7.848], [9.366, 8.758, 5.493], [4.045, 2.17, 8.431], [3.684, 7.795, 14.626], [7.913, 9.271, 6.074], [8.308, 4.665, 6.25], [7.144, 5.593, 5.446], [2.264, 9.379, 8.821], [1.174, 3.336, 13.25], [2.872, 6.86, 6.066], [5.365, 10.351, 8.323], [4.838, 6.431, 9.789], [7.734, 9.245, 7.722], [1.175, 9.42, 11.258], [6.051, 6.814, 5.86], [0.1, 2.709, 10.781], [7.751, 3.126, 6.224], [6.633, 9.764, 11.73], [0.071, 0.591, 12.686], [1.37, 7.395, 20.7], [9.62, 9.311, 14.527], [1.903, 3.441, 7.31], [4.535, 6.435, 12.353], [0.908, 4.65, 6.787], [9.361, 5.671, 14.689], [1.559, 0.204, 12.144], [0.64, 10.018, 6.804], [0.274, 8.526, 6.313], [4.538, 0.976, 7.473], [1.418, 2.159, 9.984], [1.712, 7.989, 5.675], [5.434, -0.069, 12.58], [6.488, 2.264, 18.882], [2.757, 5.578, 22.737], [10.426, 2.053, 20.414], [10.73, 2.083, 22.53], [7.807, 8.986, 16.515], [2.758, 9.078, 22.74], [5.409, 1.876, 20.5], [5.513, 5.855, 20.413], [5.132, 7.396, 18.889], [7.803, 3.838, 19.281], [4.005, 5.242, 15.001], [4.224, 9.077, 24.137], [6.888, 0.334, 23.035], [8.004, 2.085, 22.738], [5.476, 5.583, 22.553], [6.888, 7.332, 23.035], [8.772, 6.87, 17.127], [5.519, 0.331, 24.51], [1.469, 9.397, 16.123], [8.334, 3.834, 24.554], [6.751, 7.387, 17.562], [6.404, 3.868, 20.87], [1.302, 3.798, 20.844], [8.001, 9.084, 22.74], [0.768, 1.934, 15.432], [4.224, 2.077, 24.137], [9.481, 2.082, 24.118], [10.773, 7.332, 24.484], [8.332, 0.335, 24.553], [10.729, 5.581, 22.53], [4.223, 5.577, 24.135], [5.476, 9.083, 22.554], [9.335, 7.188, 20.452], [2.434, 3.818, 19.03], [3.076, 7.327, 24.553], [1.358, 0.309, 20.798], [3.076, 3.827, 24.553], [5.519, 7.329, 24.51], [1.644, 0.327, 23.018], [6.719, 7.371, 21.017], [9.883, 8.729, 16.446], [1.644, 3.827, 23.015], [4.281, 0.066, 20.252], [3.075, 0.327, 24.558], [2.916, 7.057, 19.227], [9.481, 5.581, 24.117], [10.428, 5.539, 20.362], [3.748, 5.162, 19.765], [10.774, 3.829, 24.486], [6.392, 8.403, 14.27], [10.771, 0.332, 24.486], [5.519, 3.831, 24.511], [3.118, 6.706, 17.122], [5.477, 2.084, 22.554], [2.684, 9.045, 18.578], [7.208, 5.841, 13.227], [10.343, 8.836, 20.402], [3.669, 2.356, 19.673], [2.758, 2.076, 22.739], [2.636, 0.508, 19.214], [1.643, 7.328, 23.015], [9.48, 9.082, 24.118], [5.48, 8.891, 20.44], [8.003, 5.583, 22.738], [6.835, 5.545, 18.805], [1.228, 2.075, 18.844], [8.334, 7.332, 24.552], [6.888, 3.833, 23.036], [10.729, 9.082, 22.53], [5.901, 3.531, 16.252], [1.495, 4.483, 15.697], [4.051, 7.483, 20.929], [9.209, 4.18, 12.554], [3.415, 3.897, 17.266], [2.643, 10.434, 13.248], [1.34, 5.589, 18.802], [7.059, 9.085, 18.96], [3.536, 0.892, 17.3], [3.084, 5.24, 16.327], [9.2, 3.813, 20.784], [9.294, 0.214, 20.373], [5.369, 6.373, 14.218], [8.874, 1.308, 14.445], [4.684, 2.255, 16.455], [8.992, 2.137, 18.866], [3.287, 8.82, 16.272], [8.032, 0.333, 18.587], [10.09, 5.354, 16.569], [9.65, 6.81, 12.323], [6.587, 10.142, 15.05], [9.975, 9.173, 18.451], [3.24, 2.596, 14.908], [0.79, 5.11, 11.352], [3.59, 8.437, 10.841], [6.685, 0.326, 20.859], [4.116, -0.031, 13.431], [9.417, 0.613, 16.824], [6.599, 0.597, 17.141], [9.477, 4.851, 18.562], [6.264, 6.272, 15.974]]}, "run_times": ["melt and quench of 2 cells with the learned potential PET-MAD, 64 runs (172 atoms): 2,895 to 4,950 s each on 4 vCPUs (AMD EPYC, Intel Xeon).", "r²SCAN relaxation, 128 runs (172 atoms): 465 to 4,455 s each on 16 vCPUs (AMD EPYC, Intel Xeon).", "HSE06 single point, 4 runs (172 atoms): 569 to 924 s each on 16 vCPUs (AMD EPYC)."]}